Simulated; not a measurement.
{"formula": "BaCaZnSn", "space_group": "F-43m", "property": "relaxed structure and formation energy", "method": {"name": "r²SCAN", "program": "dft", "known_error": "On alloys and other crystals with few anions or none in our tests, it missed measured formation enthalpies by 0.05 eV per atom and volumes by 1.5% on average. Its competing phases and elements may have used any of our builds. Put on one zero, their energies agreed within 0.13 meV per atom in nine of ten, but about one magnetic run in fifty ended in another state."}, "notes": ["A learned potential took the relaxation's first steps, and DFT finished it. No distortion of lower symmetry was looked for, except any that an order of spins or orbitals brings, so the crystal may be unstable against one.", "The values with spin–orbit coupling rest on a further run, with no atom moved. All the others leave it out.", "The hull is built from a list of measured and predicted phases of these elements, in the same method. Most of those were relaxed by a learned potential and then loosely by DFT, which in a few left the potential's cell as it was.", "The formation energy is relative to bcc Ba, fcc Ca, hcp Zn and grey Sn.", "Our list of phases has no other structure of this formula, so none was compared."], "caution": "Some of these results are doubtful; see the notes after them.", "structure": {"cell": {"a": 7.991}, "sites": [["Ba", "4a", 0, 0, 0], ["Ca", "4b", 0.5, 0.5, 0.5], ["Zn", "4c", 0.25, 0.25, 0.25], ["Sn", "4d", 0.75, 0.75, 0.75]], "relaxed_in": "r²SCAN", "before_relaxation": {"source": "a calculated one from the Alexandria database", "space_group": "F-43m", "cell": {"a": 8.019}, "sites": [["Ba", "4a", 0, 0, 0], ["Ca", "4b", 0.5, 0.5, 0.5], ["Zn", "4c", 0.25, 0.25, 0.25], ["Sn", "4d", 0.75, 0.75, 0.75]]}}, "values": {"formation_energy_eV_per_atom": -0.503, "energy_above_hull_meV_per_atom": 158, "cohesive_energy_eV_per_atom": 2.72, "band_gap_eV": 0.16, "gap_is_direct": false, "least_direct_gap_eV": 0.4, "density_g_per_cm3": 4.71, "volume_Å3_per_atom": 31.89, "magnetic_order": "none", "formation_energy_with_spin_orbit_eV_per_atom": -0.504, "band_gap_with_spin_orbit_eV": 0.16, "least_direct_gap_with_spin_orbit_eV": 0.37, "dimensions_of_bonding": 3, "is_polar": false, "nearest_neighbours_Å": {"Ba–Sn": 3.46, "Ba–Zn": 3.46, "Ca–Zn": 3.46}, "neighbours": {"Ba": "4 Zn at 3.46 Å, 4 Sn at 3.46 Å and 6 Ca at 4.00 Å", "Ca": "4 Zn at 3.46 Å, 4 Sn at 3.46 Å and 6 Ba at 4.00 Å", "Zn": "4 Ba at 3.46 Å and 4 Ca at 3.46 Å", "Sn": "4 Ba at 3.46 Å and 4 Ca at 3.46 Å"}, "shortest_distances_of_other_pairs_Å": {"Zn–Sn": 4.0}, "lowest_mixture_of_other_formulas": [{"formula": "BaCaSn", "space_group": "Pnma", "share_of_atoms": 0.625, "formation_energy_eV_per_atom": -0.826, "structure_is_from": "the Materials Project"}, {"formula": "CaZn5", "space_group": "P6/mmm", "share_of_atoms": 0.25, "formation_energy_eV_per_atom": -0.263, "structure_is_from": "the Materials Project"}, {"formula": "BaZnSn", "space_group": "P6_3/mmc", "share_of_atoms": 0.125, "formation_energy_eV_per_atom": -0.636, "structure_is_from": "the Materials Project"}], "energy_above_that_mixture_meV_per_atom": 158}, "notes_on_the_results": {"notes": ["With a gap as narrow as this crystal's, r²SCAN can put the wrong valley lowest, as it does in Ge.", "No moments survive from a start with parallel spins.", "The band gap is indirect, from a point near k = (0.35, 0.34, 0.34) to a point near k = (0.36, 0.01, 0). The least direct gap lies at a point near k = (0.36, 0.36, 0). Here k is in the reciprocal axes of the conventional cell.", "In r²SCAN, a gap as narrow as this crystal's is often half the real one, or less."]}, "run_times": {"relaxation_and_ground_state": ["The learned potential PET-MAD, first guess at the structure, which DFT may not use (4 atoms): 15 s on 4 vCPUs (Intel Xeon).", "r²SCAN single point, 6 runs (4 atoms): from 5 s (5×5×5 k-mesh, light settings) to 7 s (5×5×5 k-mesh, spin-polarised, light settings) on 4 vCPUs (AMD EPYC), summing to 38 s.", "r²SCAN relaxation (4 atoms, 5×5×5 k-mesh, 4 steps): 7 s on 4 vCPUs (AMD EPYC).", "r²SCAN single point with band energies, 6 runs (4 atoms, 6×6×6 k-mesh): from 4 s (bands at 19 k-points) to 10 s (bands at 41 k-points) on 4 vCPUs (AMD EPYC), summing to 49 s.", "r²SCAN+SOC single point with band energies (4 atoms, 5×5×5 k-mesh, bands at 11 k-points): 7 s on 4 vCPUs (AMD EPYC).", "Together these used 7.7 vCPU-minutes."]}}